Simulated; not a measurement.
{"formula": "Ag2Au2Sb", "space_group": "P4/mbm", "property": "orbital make-up of the electronic states", "method": {"name": "r²SCAN, with Löwdin's projections of the states", "program": "our DFT code", "known_error": "In our tests on 61 crystals, our DFT code and VASP agreed within 0.05 eV on a centre and 1 point on a share nine times in ten, but another choice of orbitals often changes a share by 10 to 60% of itself, and typically moves a centre by 0.1 eV, or by 0.3 for an early metal's d and 0.7 for a metal's p."}, "notes": ["Our DFT code projects the states on free atoms' orbitals, made orthogonal by Löwdin's method, and our own script averages over energy, so counts and shares are approximate.", "A shell's centre is the mean energy of the middle 80% of its filled states, over all its element's atoms, and its marks are the means around their 10% and 90% points. Its count includes its share of the bonds, so a formally empty shell has one too.", "Energies are from the Fermi level, and states are counted down to −12 eV, or −17 for Sb 5s and Sb 5p. A shell may have gaps between its marks, so its centre is a mean and needn't be a level. Weight in a distant band can pull a mark far out, and the centre too.", "Densities of states are of both spins, and are converged to about 5%, except beside narrow peaks and in dips. Those at the Fermi level are averaged over about 0.1 eV, so beside a steep edge they take in its tail.", "These states are calculated without spin–orbit coupling, which would split Au 5d and Sb 5p."], "caution": "Some of these results are doubtful; see the notes after them.", "values": {"filled_shells": {"Ag 4d": {"electrons_per_atom": 9.9, "centre_eV": -4.52, "lower_mark_eV": -6.0, "upper_mark_eV": -3.0}, "Au 5d": {"electrons_per_atom": 9.8, "centre_eV": -4.35, "lower_mark_eV": -6.0, "upper_mark_eV": -2.8}, "Sb 5s": {"electrons_per_atom": 1.9, "centre_eV": -9.24, "lower_mark_eV": -11.3, "upper_mark_eV": -3.0}, "Sb 5p": {"electrons_per_atom": 3.4, "centre_eV": -3.45, "lower_mark_eV": -6.9, "upper_mark_eV": -0.6}}, "states_at_the_fermi_level_per_eV_per_atom": 0.33, "mean_states_per_eV_per_atom_in_ranges_from_the_fermi_level": {"−1.5 to 0 eV": 0.33, "−0.3 to 0 eV": 0.3, "0 to 0.3 eV": 0.35, "0 to 1.5 eV": 0.31}, "shares_at_the_fermi_level_percent": {"Sb 5p": 36, "Au 5d": 9, "Ag 4d": 7, "Sb 5s": 3, "the rest": 46}, "states_at_the_fermi_level_per_eV_per_atom_of_its_element": {"Ag 4d": 0.054, "Au 5d": 0.071, "Sb 5s": 0.044, "Sb 5p": 0.6}}, "structure": {"cell": {"a": 8.056, "c": 3.049}, "sites": [["Ag", "4g", 0.1249, 0.6249, 0], ["Au", "4h", 0.3287, 0.8287, 0.5], ["Sb", "2b", 0, 0, 0.5]], "relaxed_in": "r²SCAN", "starting_structure": "a calculated one from the Alexandria database"}, "ground_state": {"method": "r²SCAN", "program": "our DFT code", "energy_above_hull_meV_per_atom": 98, "magnetic_order": "none"}, "notes_on_the_results": {"notes": ["Within 1.5 eV of the Fermi level the density of states, per eV and atom and averaged over about 0.1 eV, is highest (0.40) at −1.25 eV. Within 1.5 eV of the Fermi level it is lowest (0.24) at +0.50 eV.", "The rest of the states lies in shells that aren't named, such as most elements' outer s, or in no orbital, as between the atoms. At the Fermi level it is so large that the named shells are a poor description. Most metals' empty p shells aren't projected on, so their neighbours' counts and shares take in part of that weight.", "The remaining notes are on the crystal's structure and ground state.", "The crystal's relaxation moved far from the starting structure."]}, "run_times": {"this_property": ["Our DFT code, r²SCAN single point with density of states (10 atoms, 300 k-points, 1,344-point k-mesh for the density of states): 11 s on 16 vCPUs (AMD EPYC)."]}}